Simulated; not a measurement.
{"formula": "BiScO3", "space_group": "C2/c", "property": "band gap", "method": {"name": "HSE06, without phonons or spin–orbit coupling, but for the values that name the coupling", "program": "dft", "known_error": "In our tests on 56 compounds of Tl, Pb or Bi, HSE06 without spin–orbit coupling missed the measured gap by 0.5 eV on average, and was usually too wide."}, "notes": ["The change that spin–orbit coupling makes to the gap is from HSE06 made self-consistent with it.", "In our tests on 16 gaps under 4 eV, HSE06 with the coupling was 0.2 eV narrower than measured on average, and it can be 1 eV narrower in an ionic crystal.", "Coordinates of k are in the reciprocal axes of the conventional cell."], "structure": {"cell": {"a": 9.889, "b": 5.833, "c": 10.063, "beta": 108.47}, "sites": [["Bi", "8f", 0.1354, 0.1826, 0.6337], ["Sc", "4c", 0.25, 0.25, 0], ["Sc", "4e", 0, 0.2479, 0.25], ["O", "8f", 0.0809, 0.182, 0.082], ["O", "8f", 0.1474, 0.0317, 0.8344], ["O", "8f", 0.1602, 0.4642, 0.3673]], "relaxed_in": "r²SCAN", "starting_structure": "a calculated one from the Materials Project"}, "values": {"band_gap_eV": 3.89, "gap_type": "indirect", "valence_top_at": "zone-boundary point k = (0.5, 0.5, −0.5)", "conduction_bottom_at": "zone-boundary point k = (1, 0, 0)", "least_direct_gap_eV": 4.05, "least_direct_gap_at": "zone-boundary point k = (1, 0, 0)", "band_gap_with_spin_orbit_eV": 3.62, "least_direct_gap_with_spin_orbit_eV": 3.78}, "ground_state": {"method": "r²SCAN", "program": "dft", "energy_above_hull_meV_per_atom": 25, "band_gap_eV": 3.23, "band_gap_with_spin_orbit_eV": 2.95, "magnetic_order": "none"}, "notes_on_the_results": {"notes": ["The remaining notes are on the crystal's structure and ground state.", "The crystal's relaxation began in space group Cc with 20 atoms in the primitive cell, and ended within 0.03 Å of the higher symmetry of space group C2/c."]}, "run_times": {"this_property": ["HSE06 single point with band energies, 2 runs (20 atoms): 60 s (15 k-points, bands at 2 k-points) and 85 s (24 k-points, bands at 1 k-point) on 16 vCPUs (AMD EPYC).", "HSE06+SOC single point with band energies (20 atoms, 15 k-points, bands at 2 k-points): 4.6 min on 32 vCPUs (AMD EPYC).", "Together these used 3.1 vCPU-hours."]}}